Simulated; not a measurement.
{"material": "amorphous Sn₃₈Zn₃₆In₂₆ oxide", "nominal_atomic_percent": {"In": 10.36, "O": 60.16, "Sn": 15.14, "Zn": 14.34}, "how_its_cells_were_made": "The learned potential PET-MAD-S 1.6 cooled 6 melts of about 98 atoms (starting temperature 3300 to 3900 K) at 73 to 680 K/ps, with its pressure corrected to DFT's, to 45% of their starting temperature, and then to 300 K in a few ps. VASP, in r²SCAN+rVV10 without spin, then relaxed each glass's atoms and volume at 0 K. Springs kept the hot anions from pairing. So fast a quench leaves more disorder than a real glass has, and the composition may really crystallise or unmix.", "cell": "Number 2 of 6. One cell's values scatter about the glass's.", "atoms_in_the_cell": {"In": 10, "O": 59, "Sn": 15, "Zn": 14}, "structure": {"method": "A learned potential's quench, last relaxed in r²SCAN+rVV10 by our DFT code.", "cubic_cell_side_angstrom": 10.697, "positions_angstrom": {"In": [[5.06, 4.59, 4.77], [10.2, 9.29, 9.03], [0.06, 7.22, 6.28], [9.41, 1.88, 3.73], [3.83, 1.23, 4.43], [0.21, 1.86, 10.59], [9.24, 10.48, 1.27], [7.01, 9.86, 3.86], [0.67, 2.43, 6.97], [8.95, 4.57, 5.08]], "O": [[10.25, 0.87, 7.54], [8.37, 10.0, 7.96], [9.33, 6.44, 1.66], [0.47, 5.29, 6.99], [2.93, 9.76, 3.96], [4.44, 8.43, 7.64], [4.54, 2.25, 9.41], [8.96, 8.28, 5.67], [0.52, 9.28, 2.34], [4.49, 3.06, 3.32], [0.8, 5.29, 0.24], [5.69, 5.52, 2.99], [7.9, 1.1, 2.55], [3.73, 4.57, 0.57], [2.58, 2.67, 7.59], [1.85, 1.71, 4.72], [3.23, 0.05, 9.13], [0.01, 1.38, 2.1], [6.07, 4.66, 9.3], [2.21, 2.36, 0.12], [5.84, 0.9, 4.2], [2.91, 4.87, 5.15], [2.37, 5.3, 8.85], [8.91, 4.98, 9.72], [9.2, 4.09, 2.97], [2.23, 7.36, 6.05], [8.03, 6.31, 4.23], [2.63, 7.15, 1.93], [5.49, 1.52, 0.97], [7.17, 3.27, 4.56], [4.42, 6.91, 10.02], [1.7, 4.6, 2.83], [8.48, 5.58, 6.78], [8.54, 9.13, 2.71], [10.4, 3.12, 5.22], [8.12, 0.57, 5.33], [10.16, 7.16, 9.08], [6.21, 8.83, 5.7], [0.35, 10.4, 10.52], [3.44, 9.64, 0.77], [4.85, 2.6, 6.14], [6.89, 3.79, 1.33], [2.91, 1.18, 2.29], [0.11, 3.16, 8.91], [3.59, 10.7, 6.22], [5.77, 9.2, 2.35], [4.07, 7.42, 4.22], [1.97, 7.97, 9.92], [10.46, 0.1, 4.52], [5.75, 9.47, 9.79], [8.55, 8.85, 10.59], [0.35, 6.7, 4.17], [6.92, 6.69, 0.75], [7.83, 2.7, 7.44], [5.97, 0.56, 7.49], [8.87, 1.34, 10.47], [5.63, 5.84, 6.35], [0.35, 9.09, 7.14], [7.04, 7.44, 8.07]], "Sn": [[2.61, 6.19, 0.09], [7.27, 7.04, 6.01], [1.34, 0.2, 3.26], [3.8, 8.83, 9.55], [0.14, 5.16, 9.0], [6.71, 1.84, 6.01], [9.6, 10.18, 6.21], [4.04, 1.31, 7.68], [2.33, 6.42, 3.84], [7.58, 5.48, 2.42], [8.67, 6.84, 10.44], [3.69, 8.74, 5.72], [3.68, 0.93, 0.33], [6.44, 9.35, 7.9], [6.3, 2.32, 2.64]], "Zn": [[8.59, 1.34, 8.59], [1.51, 9.03, 0.78], [5.47, 5.41, 0.45], [7.69, 4.47, 8.24], [3.01, 3.34, 1.94], [6.61, 8.79, 0.73], [2.51, 5.56, 6.94], [9.89, 7.9, 3.14], [3.98, 8.65, 2.54], [5.4, 6.24, 8.32], [3.01, 3.53, 9.4], [10.66, 4.98, 1.99], [1.56, 3.55, 4.43], [6.12, 2.95, 10.32]]}}, "density": {"method": "The volume that VASP's r²SCAN+rVV10 gave after the learned potential's quench.", "known_error": "It was 4% from the measured density (root mean square) in 45 oxide glasses and dense films.", "g_per_cm3": 6.5}, "thermal_conductivity": {"method": "Calculated by the harmonic theory of Allen and Feldman, in r²SCAN+rVV10 without spin, by our plane-wave PAW DFT code. That relaxed the cell's atoms again at its volume, to 0.003 eV/Å, and found its force constants by perturbation theory, at 500 eV and Γ. They were interpolated to 4×4×4 wavevectors, with the long-ranged forces of the Born charges. A mode's diffusivity sums its couplings to the others by the heat flux, and we gave that sum's delta function a Gaussian's standard deviation of 1 meV, which is four spacings of the lower half of the modes. The modes have Bose–Einstein statistics, and the structure is frozen at every temperature. Anharmonicity, the long free paths of sound waves, any electrons' heat and a film's interfaces are left out.", "known_error": "It usually reads low, and it failed its check on films. For about 55 bulk oxide glasses at room temperature, it gave a median 0.8 of the measured value, and 0.65 to 1.1 for eight in ten. About a quarter of those were measured as diffusivities, which we multiplied by our own heat capacities. For 19 oxide and nitride films the median was 0.8 too, but that range was 0.5 to 1.6, and it predicted the changes between one laboratory's films no better than assuming none. In–Zn and In–Ga–Zn oxides read 0.45 to 0.75, and no oxide of Hf or Zr could be checked. Other temperatures are nearly unchecked, and the cold values can be much lower still, as Si₃N₄'s was at 100 K.", "cautions": ["Some of these results are doubtful; see the notes after them."], "at_300_k_w_per_m_k": 0.811, "along_x_y_and_z_at_300_k_w_per_m_k": [0.78, 0.804, 0.85], "by_temperature_w_per_m_k": {"100 K": 0.439, "150 K": 0.586, "200 K": 0.69, "250 K": 0.761, "300 K": 0.811, "400 K": 0.871, "500 K": 0.904, "600 K": 0.923}, "notes_on_the_results": {"cautions": ["In this cell, some interpolated modes away from Γ are imaginary, and are left out."]}}, "dielectric_response": {"method": "Perturbation theory in r²SCAN+rVV10 by our DFT code, on a shifted 2×2×2 mesh, with the ions' part from the harmonic modes at Γ. One soft mode can dominate that part in a cell.", "known_error": "These weren't themselves checked against measurements. In 356 oxide cells both constants were a median 2% above those of a method in VASP, whose static constant erred by about 25% against measured oxides. That one was 1.6 to 1.8 times too high for five of nine films with much La or Zr, and only 0.4 to 0.6 of the four highest measured constants, those of Nb₂O₅, SrTa₂O₆, LaLuO₃ and a bismuth borate.", "electronic_dielectric_constant": 4.39, "static_dielectric_constant": 16.5, "mean_born_charges_e": {"In": 3.29, "O": -2.1, "Sn": 4.01, "Zn": 2.19}}, "notes_on_the_results": {"remarks": ["1 of the 6 melts showed Bragg peaks at first, and ended amorphous only when cooled again, faster."]}, "run_times": ["r²SCAN+rVV10 relaxation, perturbation theory with a field and Allen–Feldman sums in our DFT code (98 atoms): 593 s on 16 vCPUs (AMD EPYC)."]}